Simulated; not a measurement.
{"material": "an amorphous solid of 26.0% H, 37.7% N, 36.4% Si by atoms, at 2.3 g/cm³", "nominal_atomic_percent": {"H": 25.97, "N": 37.66, "Si": 36.36}, "how_its_cells_were_made": "Learned potentials (NEPs) cooled 6 melts of about 121 atoms (starting temperature 3800 to 4000 K) at 8.3 to 8.8 K/ps, at the stated density. Of several coolings of each, the amorphous one of lowest energy was annealed by the learned potential PET-MAD. The amorphous ones were 6 from the NEP fitted to PBEsol. VASP, in r²SCAN+rVV10 without spin, then relaxed each glass's atoms at 0 K. Springs hindered gas molecules from forming while it was hot. The density is an input. So fast a quench leaves far more dangling bonds than a real film has, and the composition may really crystallise or unmix.", "cell": "Number 3 of 6. One cell's values scatter about the glass's.", "atoms_in_the_cell": {"H": 31, "N": 45, "Si": 44}, "structure": {"method": "A learned potential's quench, last relaxed in r²SCAN+rVV10 by our DFT code.", "cubic_cell_side_angstrom": 11.106, "positions_angstrom": {"H": [[9.79, 2.46, 0.48], [10.7, 3.63, 3.83], [2.73, 8.47, 0.97], [1.68, 4.93, 3.26], [3.37, 3.76, 0.97], [10.91, 1.94, 5.53], [10.42, 7.18, 1.16], [1.66, 4.47, 8.72], [1.44, 8.69, 8.0], [6.56, 11.11, 4.46], [7.08, 10.33, 6.55], [2.42, 6.79, 10.38], [2.19, 2.84, 4.72], [8.96, 10.68, 3.47], [11.06, 0.33, 3.1], [3.53, 7.69, 8.11], [6.95, 9.28, 10.65], [9.2, 11.01, 5.9], [1.25, 2.06, 10.88], [2.97, 2.79, 9.82], [3.68, 0.41, 8.73], [0.61, 4.04, 7.11], [0.1, 4.15, 1.02], [3.09, 9.95, 7.43], [7.07, 1.46, 6.18], [5.69, 1.0, 7.89], [10.74, 1.8, 8.25], [3.13, 2.21, 2.07], [2.82, 5.11, 5.44], [8.75, 0.56, 7.76], [8.68, 1.23, 4.33]], "N": [[10.66, 6.65, 7.85], [2.09, 2.15, 7.35], [6.87, 9.6, 2.4], [5.16, 0.74, 2.45], [7.82, 1.09, 1.64], [4.78, 8.03, 10.44], [0.16, 4.42, 6.29], [7.48, 7.97, 5.68], [8.74, 3.42, 5.6], [3.25, 7.02, 3.63], [5.2, 5.63, 7.85], [9.38, 9.6, 1.2], [6.0, 7.15, 3.44], [7.57, 2.65, 10.37], [9.36, 6.08, 5.41], [1.41, 0.03, 9.21], [5.99, 3.34, 1.3], [9.05, 6.87, 9.76], [10.33, 8.75, 5.31], [2.98, 0.53, 5.44], [10.33, 4.29, 9.57], [2.21, 9.22, 5.03], [9.14, 9.04, 7.65], [8.62, 4.82, 0.69], [7.12, 7.25, 0.9], [2.45, 10.96, 2.62], [10.86, 9.01, 9.82], [4.75, 7.48, 5.88], [8.8, 7.77, 3.17], [6.61, 5.45, 10.33], [4.58, 4.61, 3.35], [8.13, 5.2, 7.79], [0.44, 8.88, 2.85], [4.46, 9.64, 3.99], [6.57, 5.2, 5.33], [6.56, 2.69, 3.92], [4.46, 3.25, 5.91], [9.14, 0.26, 10.28], [3.39, 0.5, 0.09], [6.0, 3.37, 8.41], [6.15, 8.35, 8.16], [0.6, 10.8, 0.61], [0.92, 6.79, 5.04], [0.53, 10.81, 6.75], [4.66, 5.94, 1.23]], "Si": [[8.51, 1.55, 0.09], [3.59, 0.85, 1.74], [6.62, 4.95, 8.59], [7.88, 0.06, 8.88], [4.86, 7.3, 7.61], [9.93, 7.98, 8.76], [5.89, 9.37, 9.62], [6.24, 6.92, 5.15], [3.02, 8.14, 10.66], [10.08, 9.98, 6.48], [1.39, 9.37, 9.33], [2.65, 3.38, 8.5], [5.62, 6.78, 0.11], [7.41, 9.03, 7.16], [5.78, 10.48, 3.36], [0.69, 8.4, 4.5], [2.16, 10.4, 6.39], [8.99, 7.67, 4.9], [7.76, 2.11, 5.06], [10.08, 4.09, 0.06], [10.24, 10.21, 10.93], [4.65, 0.37, 9.83], [10.07, 8.28, 2.1], [10.43, 3.31, 5.26], [2.16, 5.82, 4.34], [2.97, 2.23, 5.82], [9.61, 5.51, 8.72], [4.64, 3.96, 7.52], [4.57, 4.25, 1.64], [1.71, 0.66, 10.77], [6.42, 1.98, 2.33], [6.4, 1.78, 9.08], [10.9, 6.09, 6.21], [0.81, 10.52, 2.28], [8.14, 6.3, 11.03], [8.17, 4.97, 6.05], [7.15, 3.97, 0.19], [3.07, 10.6, 4.12], [7.21, 7.92, 2.47], [0.83, 1.02, 7.9], [8.29, 10.56, 2.17], [5.52, 3.91, 4.63], [4.62, 6.3, 2.91], [3.79, 8.24, 4.7]]}}, "density": {"method": "It's an input.", "g_per_cm3": 2.3}, "pressure": {"method": "The static pressure at that density, in r²SCAN+rVV10 by our DFT code.", "known_error": "It was within 1.5 GPa of VASP's in 19 films. It depends on the quench, and isn't a prediction of a deposited film's stress.", "gpa": -0.9}, "thermal_conductivity": {"method": "Calculated by the harmonic theory of Allen and Feldman, in r²SCAN+rVV10 without spin, by our plane-wave PAW DFT code. That relaxed the cell's atoms again at its volume, to 0.003 eV/Å, and found its force constants by perturbation theory, at 500 eV and the k-point (¼, ¼, ¼). They were interpolated to 4×4×4 wavevectors, with the long-ranged forces of the Born charges. A mode's diffusivity sums its couplings to the others by the heat flux, and we gave that sum's delta function a Gaussian's standard deviation of 1.8 meV, which is four spacings of the lower half of the modes. The modes have Bose–Einstein statistics, and the structure is frozen at every temperature. Anharmonicity, the long free paths of sound waves, any electrons' heat and a film's interfaces are left out.", "known_error": "It failed its check, and can read far too low. For 17 films of silicon nitride, silicon and carbon at room temperature, it gave a median 0.7 of the measured value, and 0.4 to 1.0 for eight in ten. It told them apart no better than one constant does. Hydrogenated silicon came out at a third of the measured value, and a bulk diamond-like carbon at under a tenth. Three carbon films read 0.8 to 1.5 at room temperature, and 0.4 to 0.9 at 100 K.", "cautions": ["Some of these results are doubtful; see the notes after them."], "at_300_k_w_per_m_k": 0.867, "along_x_y_and_z_at_300_k_w_per_m_k": [0.848, 0.886, 0.868], "by_temperature_w_per_m_k": {"100 K": 0.354, "150 K": 0.537, "200 K": 0.676, "250 K": 0.783, "300 K": 0.867, "400 K": 0.985, "500 K": 1.06, "600 K": 1.11}, "notes_on_the_results": {"cautions": ["In this cell, halving or doubling the Gaussian changes the value at 100 K by 10%."]}}, "dielectric_response": {"method": "Perturbation theory in r²SCAN+rVV10 by our DFT code, on a shifted 2×2×2 mesh, with the ions' part from the harmonic modes at Γ. One soft mode can dominate that part in a cell.", "known_error": "These weren't checked against measurements, and defect levels in a quenched cell's gap can inflate them. In 16 cells the electronic constant was a median 7% above that of a method in VASP, and the static one 11%.", "electronic_dielectric_constant": 3.82, "static_dielectric_constant": 7.04, "mean_born_charges_e": {"H": -0.43, "N": -2.42, "Si": 2.78}}, "run_times": ["r²SCAN+rVV10 relaxation, perturbation theory with a field and Allen–Feldman sums in our DFT code (120 atoms): 707 s on 16 vCPUs (AMD EPYC)."]}